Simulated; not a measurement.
{"formula": "Li8Ta2O9", "space_group": "P-1", "property": "point defect", "of": {"defect": "Ta on Li's site", "site": ["Li", "2i", 0.287, 0.6269, 0.0493]}, "method": {"name": "r²SCAN supercell at one k-point, searched from several starting structures in PBEsol, relaxed in VASP, given its energies by single points in our DFT code, corrected for its size, and set against HSE06's band edges", "program": "VASP 6.6.1 for the supercells' structures, with our DFT code for their energies, our DFT code for the band edges and the permittivity, and pydefect 0.10.1 for the correction", "known_error": "This sort of defect wasn't checked systematically, but donors' levels deeper than 0.1 eV were 0.4 eV from measured ones on average, and anion vacancies' 0.6 eV; formation energies were 0.5 eV off for Schottky and Frenkel pairs, nearly all in halides, and a like calculation of neutral oxygen vacancies was 0.8 eV off. All those tests but the oxygen vacancies' had VASP's energies for the supercells, and not our DFT code's. The cells weren't relaxed again in our DFT code, which would usually change the energies only slightly. A capture's relaxation and emission peak are more sensitive to that."}, "notes": ["Charges from +4 to −2 were calculated, in a supercell of 152 atoms whose images lie 8.8 Å apart. There, at one mean-value k-point, away from Γ, VASP relaxed 30 defect structures with PBEsol, and then, with r²SCAN, the best at each charge that the defect held. A relaxation stops, often at its first step in the second functional, once it is predicted to gain under 4 meV more in the first or 8 meV in the second, and that gain is counted. One that runs out of steps may have up to 50 meV left. The size correction (after Kumagai and Oba) uses a static permittivity of 15.5 to 18.0 by axis. Of three sites it is on the one that is lowest at a charge of +4, by 1.25 and 2.74 eV in PBEsol. Its other charges were started only there, and on another site its levels may differ. Of the 16 sites that Li has, only three were calculated.", "The remaining notes are on the crystal's structure and ground state.", "In a wide-gap oxide of Ti, V, Nb, Ta, Mo or W, the gap in r²SCAN is typically 0 to 15% below the measured edge of absorption, by our tests."], "caution": "Some of these results are doubtful; see the notes after them.", "values": {"host_band_gap_eV": 5.57, "stable_charges": [4, 2, 0, -1, -2], "further_charges_may_be_stable": true, "transition_levels": [{"charges": "+4/+2", "above_valence_band_eV": 3.7, "below_conduction_band_eV": 1.86}, {"charges": "+2/0", "above_valence_band_eV": 4.63, "below_conduction_band_eV": 0.94}, {"charges": "0/-1", "above_valence_band_eV": 5.32, "below_conduction_band_eV": 0.25}, {"charges": "-1/-2", "above_valence_band_eV": 5.39, "below_conduction_band_eV": 0.17}], "formation_energy_with_fermi_level_at_valence_band_top_eV": {"+4": -13.53, "+3": -9.83, "+2": -6.13, "+1": -1.48, "0": 3.13, "-1": 8.45, "-2": 13.84}, "formation_energy_with_fermi_level_in_mid_gap_eV": -2.4, "growth_for_these_energies": {"favours_the_defect": "most", "chemical_potentials_from_elements_at_0_K_eV": {"Ta": 0.0, "Li": -0.73}, "in_equilibrium_with": ["elemental Ta", "solid Li₃TaO₄ from the Materials Project"]}, "opposite_growth": {"chemical_potentials_from_elements_at_0_K_eV": {"Ta": -10.21, "Li": -2.42}, "in_equilibrium_with": ["O₂ gas at 1000 K and 1 bar", "solid Li₂O from the Materials Project"], "adds_to_formation_energy_eV": 8.52}, "unpaired_electrons": {"+4": 0, "+2": 0, "0": 0, "-1": 1, "-2": 0}, "capture_of_a_carrier": {"charge_before": 2, "captures": "hole", "zero_phonon_line_eV": 3.7, "relaxation_energy_eV": 1.14, "mean_phonon_energy_meV": 71, "huang_rhys_factor": 16.0, "classical_barrier_to_nonradiative_capture_eV": 1.43, "emission_peak_if_radiative_eV": 2.56, "emission_width_at_300_K_eV": 0.72}}, "structure": {"cell": {"a": 5.846, "b": 8.753, "c": 15.172, "alpha": 87.21, "beta": 79.21, "gamma": 70.63}, "sites": [["Li", "2i", 0.0259, 0.1259, 0.0415], ["Li", "2i", 0.0695, 0.6217, 0.4637], ["Li", "2i", 0.0909, 0.878, 0.7354], ["Li", "2i", 0.0976, 0.4095, 0.1404], ["Li", "2i", 0.1726, 0.6242, 0.237], ["Li", "2i", 0.1753, 0.8704, 0.5369], ["Li", "2i", 0.2061, 0.3729, 0.9603], ["Li", "2i", 0.242, 0.9095, 0.3479], ["Li", "2i", 0.287, 0.6269, 0.0493], ["Li", "2i", 0.2897, 0.3757, 0.764], ["Li", "2i", 0.3292, 0.1295, 0.4459], ["Li", "2i", 0.3716, 0.8388, 0.1587], ["Li", "2i", 0.4188, 0.379, 0.5219], ["Li", "2i", 0.4405, 0.877, 0.9794], ["Li", "2i", 0.4481, 0.1237, 0.2623], ["Li", "2i", 0.4727, 0.6602, 0.6468], ["Ta", "2i", 0.0077, 0.375, 0.3487], ["Ta", "2i", 0.1403, 0.1231, 0.8558], ["Ta", "2i", 0.2427, 0.129, 0.6391], ["Ta", "2i", 0.391, 0.6254, 0.8543], ["O", "2i", 0.0223, 0.355, 0.857], ["O", "2i", 0.0361, 0.1384, 0.5549], ["O", "2i", 0.0408, 0.874, 0.2524], ["O", "2i", 0.1021, 0.3766, 0.6591], ["O", "2i", 0.1005, 0.6351, 0.9401], ["O", "2i", 0.1304, 0.1434, 0.3433], ["O", "2i", 0.1459, 0.8889, 0.0632], ["O", "2i", 0.194, 0.6238, 0.7496], ["O", "2i", 0.205, 0.3852, 0.4359], ["O", "2i", 0.2641, 0.8733, 0.8414], ["O", "2i", 0.277, 0.6128, 0.5605], ["O", "2i", 0.3088, 0.3724, 0.247], ["O", "2i", 0.3413, 0.1117, 0.9426], ["O", "2i", 0.3591, 0.8968, 0.6425], ["O", "2i", 0.4217, 0.1255, 0.7501], ["O", "2i", 0.4231, 0.3627, 0.0569], ["O", "2i", 0.4753, 0.8556, 0.441], ["O", "2i", 0.4886, 0.6056, 0.1559]], "relaxed_in": "r²SCAN", "starting_structure": "a guess, made by putting other elements into another crystal's structure, and relaxing or resizing it with learned potentials"}, "ground_state": {"method": "r²SCAN", "program": "our DFT code", "energy_above_hull_meV_per_atom": 0, "magnetic_order": "none"}, "notes_on_the_results": {"notes": ["Aligned by the mean electrostatic potential, HSE06's valence-band top lies 0.77 eV below r²SCAN's, and its conduction-band bottom 0.31 eV above r²SCAN's, whose gap is 4.49 eV with the supercell's settings. These values leave out spin–orbit coupling, which narrows the ground state's gap by 0.03 eV. Unless it is said below, a deep level stays put while those edges move, so its depth changes by that edge's shift.", "The formation energies and levels are from single points in our DFT code with r²SCAN, at the same k-point, on the structures that VASP relaxed: the perfect cell's and the defect's at charges of +4, +3, +2, +1, 0, −1 and −2. The elements' energies are our DFT code's too, as the chemical potentials are. The structures, the spins, the orbitals that decide which states count and the relaxation that follows a capture are VASP's. So are r²SCAN's own gap and band edges above, and the energy by which the perfect crystal traps a carrier, which therefore compares only roughly with the energies here.", "The level (+4/+2) takes more than one electron at once, but there the charge +3 lies 0.01 eV higher, so near that a negative U isn't shown. The level (+2/0) takes more than one electron at once, but there the charge +1 lies 0.02 eV higher, so near that a negative U isn't shown.", "At a charge of +4, it has 6 O at 1.95 to 2.04 Å, where Li had 6 O at 2.05 to 2.19 Å. At a charge of +2, it has 6 O at 1.99 to 2.20 Å, where Li had 6 O at 2.05 to 2.19 Å. At a charge of 0, it has 6 O at 2.07 to 2.21 Å, where Li had 6 O at 2.05 to 2.19 Å. At a charge of −1, with one unpaired electron and 68% of the atoms' spin on two Ta, it has 6 O at 2.14 to 2.23 Å, where Li had 6 O at 2.05 to 2.19 Å. At a charge of −2, it has 6 O at 2.17 to 2.28 Å, where Li had 6 O at 2.05 to 2.19 Å.", "At a charge of +2 the defect can capture a hole from the valence-band top, which frees 3.70 eV. The atoms then move, and give 1.14 eV to phonons, so the emission peaks at 2.56 eV. Of that relaxation, 0.34 eV is the correction for the cell's size, mostly for the ions' polarisation beyond it. The motion and its forces are only those within the cell. By the forces that set off that motion, the phonons' mean energy is 71 meV, and so the Huang–Rhys factor is 16. That makes the band 0.67 eV wide at half its height in the cold, and 0.72 eV at 300 K. The two states' parabolas cross 1.4 eV up, which is the classical barrier to capture without light. Any error in HSE06's gap passes into these energies. This capture is at the level (+3/+2), 3.70 eV above the valence-band top and 1.87 eV below the conduction-band bottom. That isn't among the levels above, since the state at a charge of +3 misses being stable by 0.01 eV where it comes nearest. In that state, with one unpaired electron and 79% of the atoms' spin on two Ta, it has 6 O at 1.97 to 2.12 Å, where Li had 6 O at 2.05 to 2.19 Å. Stiff modes rule the phonons' mean energy, so the Huang–Rhys factor is a lower bound. This isn't the light of a transition within Ta's own d or f shells, which wasn't calculated. The hole is taken from its band's edge, though by this method it first traps itself in this crystal, by 0.93 eV, which would lower the zero-phonon line by as much. In our tests in GaN, this method's emission peaks were 0.15 to 0.9 eV too low.", "Where Ta has a partly filled d or f shell, its levels are less sure, since r²SCAN misplaces such a shell. That near the conduction-band bottom, and at so high a charge, (−1/−2) may not lie in the gap at all, given the error of the correction for the cell's size.", "O₂ is taken as no richer than at 1000 K and 1 bar, and all else is at 0 K. With the Fermi level less than 3.38 eV above the valence-band top its energy is below zero, so it would form until it had pushed the Fermi level back.", "The size correction reaches 1.9 eV, so the energy at a charge of +4 is less sure. The level (0/−1) lies inside r²SCAN's own conduction band, and would leave the gap if it moved with that edge to HSE06's. The level (−1/−2) lies inside r²SCAN's own conduction band, and would leave the gap if it moved with that edge to HSE06's. By this method, the last electron at a charge of −1 and −2 is bound hardly more deeply, if at all, than one that traps itself in the perfect crystal, which gains 0.37 eV with its self-interaction avoided. So it may belong or pass to the host, and those charges may not be stable. The charge −1 is stable by only 0.04 eV, which is within this method's error, so it may not be stable at all. Each charge's spin was chosen at a k-point that splits degenerate levels, and in PBEsol unless another came close there, so a higher one may be the true one. Only the nearest neighbours are listed, so longer bonds may be left out. In such a compound of Ta, HSE06's gap may be too wide as well as too narrow, and the levels' depths err with it. The edges' error also passes into the formation energies of charged states, and of those with a shallow or localised carrier."]}, "run_times": {"this_property": ["Our DFT code, r²SCAN single point (76 atoms, 16 k-points): 16 s on 16 vCPUs (AMD EPYC).", "Our DFT code, r²SCAN single point, 8 runs (152 atoms, 1 k-point): from 45 s (charged cell) to 3.3 min (spin-polarised, charged cell) on 4 vCPUs (Intel Xeon), summing to 17 min.", "Our DFT code, HSE06 single point with band energies (76 atoms, 12 k-points, bands at 6 k-points): 6.6 min on 32 vCPUs (AMD EPYC).", "Our DFT code, r²SCAN single point with band energies (76 atoms, 30 k-points, bands at 4 k-points): 20 s on 16 vCPUs (AMD EPYC).", "Our DFT code, r²SCAN DFPT Γ-point phonons, permittivity and Born charges with their ground state (76 atoms, 16 k-points, further k-points of its own for the field's response): 7.3 min on 16 vCPUs (AMD EPYC).", "pydefect, finite-size charge corrections, 34 runs: 2 to 5 s each on 4 vCPUs, summing to 1.9 min.", "Its runs, timed or not, include those on the perfect crystal, and any on an element, but not those behind its hull of competing phases."]}}